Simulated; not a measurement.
{"material": "amorphous SiO₂/largely crystalline HfO₂ with an oxide layer of 75% Lu and 25% Nb", "family": "dipole layers between amorphous silica and largely crystalline hafnia", "design": {"dopant": "Lu", "codopant": "Nb", "share": 25}, "added_cations_1e14_per_cm2": {"Lu": 5.44, "Nb": 1.81}, "method": "Learned potentials made this structure. NEP89 quenched the two films, and PET-MAD relaxed them, and then, with every mass set to 25 u, melted the middle of the stack at 5000 K, held it at 3200 K for 4.5 ps, cooled it to 1400 K in 9 ps and then to 100 K, and relaxed it. r²SCAN at 500 eV (PAW, Γ point, dipole correction) then relaxed it for up to 12 steps, towards 0.12 eV/Å. Atoms tagged 0 stayed where the potentials put them, and those tagged 2 moved as one body. The undoped stacks' and crystalline oxides' values were calculated beforehand in the DFT code, with the same PAW files. A threshold shift is the vacuum step of a blank, which is the same stack with a layer of HfO₂, less this stack's.", "check_against_measurements": "This method missed its check: for six elements, differences between mean shifts were 0.32 V off, where 0.25 was allowed and predicting no change gives 0.44. That supports a large change's direction, and not its size. The other quantities are unchecked. No measured shift was compared for Lu. No measured shift was compared for Nb.", "limits": "There is no silicon channel, gate metal or fixed charge, and the layer was put at the interface by hand. The potentials have no explicit long-range electrostatics. PET-MAD's energies favour large dipoles more than r²SCAN's do, so it probably exaggerates differences between layers. The slab's free faces can set its gap. The melt's height is fixed by an assumed volume for each oxide, which the added thickness mostly repeats.", "note": "This is one small glass. Its step scatters from glass to glass by 0.6 to 1.2 V, depending on the layer, so only the mean of many is a prediction. A state's shares are as the DFT code divides it among the atoms, and another division would give other shares.", "zero_of_the_shifts": "The blank only adds HfO₂ to HfO₂, which should shift nothing, yet its vacuum step lies 0.26 ± 0.05 V from that of the stack with no layer, for an unknown cause. So the zero of these shifts is unsure by about that much, and those from the blank were mostly more negative than the measured ones. This layer's mean shift is negative from the blank and positive from the stack with no layer, so the calculation doesn't show which way it moves a threshold.", "threshold_shift_of_all_cells_V": {"mean": -0.088, "standard_error": 0.078, "cells": 126, "mean_from_the_stack_with_no_layer": 0.186}, "r2SCAN": {"vacuum_step_hafnia_less_silica_eV": -2.172, "slab_gap_eV": 3.376, "highest_filled_state_shares": {"O": 0.93, "Si": 0.03, "Hf": 0.0, "Lu": 0.04, "Nb": 0.0}, "lowest_empty_state_shares": {"O": 0.36, "Si": 0.0, "Hf": 0.08, "Lu": 0.02, "Nb": 0.53}, "threshold_shift_V": -0.213, "largest_force_left_eV_per_angstrom": 0.12, "dopants": {"Lu": {"effective_coordination_number": 5.07, "oxygen_bond_angstrom": 2.212, "share_of_its_oxygens_on_Si": 0.54, "share_of_its_oxygens_on_Hf": 0.5}, "Nb": {"effective_coordination_number": 4.15, "oxygen_bond_angstrom": 1.903, "share_of_its_oxygens_on_Si": 0.11, "share_of_its_oxygens_on_Hf": 0.67}}, "Si_O_Si_bridges": 39, "oxygens_on_one_Si": 18, "O_O_bonds": 0}, "structure_from_the_learned_potentials": {"cell_angstrom": [10.5, 10.5, 29.0], "elements": "O Si Si Si O O O Si O O O Si Si O Si O Si Si Si O Si O O Si O O O Si Si O O O O O Si O O Si O O Si O O O O Si O O Si O O O O Si O Si O O O Si Si O O Si O O O O O O O O Hf O O Hf O O O O Hf O O Hf Hf O Hf O O O Hf O Hf O O O O O Hf O Hf O O O Hf O O Hf O O Hf Hf O O Hf O O O O Hf Hf O O O O Hf O Hf O O Hf O O O Hf O O O Hf O Hf O O Hf O O O O Lu O O O Lu Nb Nb O O O Lu Lu O Lu O O O Lu", "tags": "1110001111100100011011100101100111000101100000110010101100000111001000012121221112122112221111122121211122121111212222112211112222121122222211211111111111111111111111", "positions_angstrom": [[3.333, 4.667, 12.254], [4.474, 4.056, 11.335], [6.365, 7.43, 8.983], [1.159, 3.825, 5.816], [6.919, 7.622, 5.832], [6.469, 1.469, 6.053], [7.893, 4.873, 16.272], [9.898, 4.624, 11.342], [9.665, 1.043, 9.865], [7.915, 9.664, 10.58], [1.015, 7.149, 13.888], [8.874, 3.632, 6.141], [10.361, 4.846, 8.317], [2.452, 10.334, 18.166], [3.841, 4.795, 5.62], [1.033, 4.197, 7.403], [7.846, 0.888, 6.73], [8.018, 0.592, 9.895], [4.071, 9.331, 9.973], [4.77, 3.497, 5.221], [7.057, 5.909, 11.434], [10.122, 4.202, 9.776], [5.398, 4.295, 16.227], [8.081, 8.376, 6.715], [1.217, 0.791, 8.053], [9.691, 8.55, 12.788], [1.856, 8.238, 7.233], [6.103, 1.347, 18.008], [0.355, 0.048, 9.209], [8.982, 2.022, 6.435], [10.392, 9.069, 8.685], [5.782, 4.98, 11.613], [5.388, 8.387, 9.792], [4.828, 2.556, 11.847], [2.26, 1.358, 6.95], [3.602, 4.779, 7.219], [3.718, 9.927, 8.443], [5.564, 1.164, 11.552], [2.317, 4.683, 5.027], [4.565, 0.168, 10.76], [6.694, 4.549, 15.268], [7.567, 8.204, 8.275], [1.594, 2.268, 5.801], [10.159, 4.002, 5.19], [4.715, 6.122, 5.298], [6.066, 3.047, 6.104], [10.012, 3.362, 12.402], [2.981, 8.442, 10.735], [0.318, 7.854, 7.709], [0.245, 6.421, 8.482], [1.051, 10.25, 10.642], [8.157, 9.908, 6.174], [6.323, 5.955, 14.527], [4.162, 3.597, 8.161], [6.926, 1.536, 10.674], [10.129, 7.866, 14.211], [7.372, 3.883, 5.58], [3.384, 2.216, 7.762], [7.768, 0.681, 8.316], [3.17, 9.232, 7.067], [5.41, 7.195, 6.308], [4.118, 3.976, 9.726], [7.111, 6.392, 9.925], [7.189, 7.231, 14.097], [5.585, 6.609, 7.823], [2.811, 0.039, 6.174], [7.123, 7.218, 12.444], [9.612, 7.793, 6.588], [8.996, 4.578, 7.464], [4.389, 8.449, 6.376], [5.712, 3.369, 7.676], [6.686, 8.725, 14.414], [4.296, 10.466, 23.544], [3.265, 1.259, 14.94], [5.768, 10.468, 22.159], [3.483, 10.271, 19.928], [3.003, 8.724, 23.916], [8.288, 6.966, 21.965], [6.754, 2.862, 18.298], [7.214, 3.358, 14.312], [9.163, 10.022, 16.677], [8.291, 3.467, 21.966], [9.7, 1.894, 19.639], [4.296, 3.467, 23.547], [6.88, 5.22, 22.45], [1.983, 8.757, 20.357], [0.76, 1.13, 18.592], [5.763, 6.968, 22.157], [0.197, 1.717, 23.967], [0.196, 8.718, 23.969], [8.92, 2.261, 14.164], [8.343, 8.258, 17.306], [5.654, 4.681, 18.516], [5.445, 1.343, 16.517], [1.671, 5.268, 20.267], [3.042, 10.468, 21.958], [5.444, 8.716, 23.972], [0.059, 5.982, 16.707], [9.548, 3.467, 23.547], [4.294, 8.488, 19.285], [1.629, 5.222, 22.445], [5.108, 9.023, 16.759], [2.545, 6.998, 17.847], [9.162, 4.794, 18.716], [1.633, 1.719, 22.444], [0.512, 6.97, 22.154], [1.41, 10.116, 13.01], [6.883, 1.717, 22.452], [7.374, 0.244, 18.027], [1.308, 3.197, 18.159], [8.375, 0.087, 19.931], [8.627, 6.205, 17.406], [5.768, 3.468, 22.16], [6.794, 4.757, 20.2], [1.632, 8.72, 22.442], [0.517, 10.469, 22.153], [0.194, 5.219, 23.97], [5.441, 5.218, 23.973], [7.2, 8.997, 20.253], [2.75, 3.658, 19.763], [9.546, 6.968, 23.546], [8.294, 10.461, 21.966], [3.996, 3.283, 18.254], [9.925, 10.061, 18.668], [1.762, 2.357, 11.726], [8.25, 3.406, 19.831], [3.04, 3.47, 21.963], [9.551, 10.465, 23.546], [8.254, 5.22, 23.92], [8.257, 1.72, 23.921], [1.558, 0.213, 14.914], [3.0, 5.223, 23.916], [5.025, 0.75, 19.09], [6.57, 6.396, 18.038], [6.881, 8.718, 22.45], [3.036, 6.977, 21.96], [0.515, 3.47, 22.154], [3.004, 1.72, 23.915], [4.293, 6.969, 23.545], [5.444, 1.717, 23.972], [2.841, 6.956, 19.81], [2.141, 1.628, 20.165], [8.254, 8.717, 23.923], [3.223, 8.703, 17.168], [8.363, 0.718, 15.304], [4.146, 5.317, 19.701], [5.964, 0.419, 12.96], [10.38, 9.07, 15.347], [1.583, 4.142, 13.09], [7.216, 1.65, 20.414], [9.058, 0.942, 12.609], [8.413, 5.116, 11.677], [5.053, 10.294, 14.954], [0.516, 1.117, 12.034], [0.638, 4.245, 16.623], [0.549, 1.76, 14.011], [2.075, 4.105, 15.424], [0.42, 0.796, 16.632], [1.261, 8.081, 11.89], [6.378, 8.475, 18.375], [2.942, 9.228, 15.303], [3.864, 2.882, 16.158], [0.583, 5.638, 11.761], [9.9, 3.35, 15.692], [8.741, 7.052, 14.68], [7.83, 9.668, 12.619]]}, "structure_after_r2SCAN": {"cell_angstrom": [10.5, 10.5, 29.0], "elements": "O Si Si Si O O O Si O O O Si Si O Si O Si Si Si O Si O O Si O O O Si Si O O O O O Si O O Si O O Si O O O O Si O O Si O O O O Si O Si O O O Si Si O O Si O O O O O O O O Hf O O Hf O O O O Hf O O Hf Hf O Hf O O O Hf O Hf O O O O O Hf O Hf O O O Hf O O Hf O O Hf Hf O O Hf O O O O Hf Hf O O O O Hf O Hf O O Hf O O O Hf O O O Hf O Hf O O Hf O O O O Lu O O O Lu Nb Nb O O O Lu Lu O Lu O O O Lu", "tags": "1110001111100100011011100101100111000101100000110010101100000111001000012121221112122112221111122121211122121111212222112211112222121122222211211111111111111111111111", "positions_angstrom": [[3.518, 4.616, 12.279], [4.635, 3.993, 11.334], [6.4, 7.391, 8.976], [1.159, 3.825, 5.816], [6.919, 7.622, 5.832], [6.469, 1.469, 6.053], [8.354, 4.836, 16.233], [10.069, 4.594, 11.346], [9.733, 1.032, 9.828], [8.05, 9.647, 10.554], [1.336, 7.036, 13.78], [8.874, 3.632, 6.141], [10.361, 4.846, 8.317], [3.06, 10.076, 18.12], [3.841, 4.795, 5.62], [1.033, 4.197, 7.403], [7.846, 0.888, 6.73], [8.118, 0.577, 9.866], [4.179, 9.343, 9.938], [4.77, 3.497, 5.221], [7.207, 5.855, 11.399], [10.202, 4.166, 9.773], [5.873, 4.182, 16.296], [8.081, 8.376, 6.715], [1.217, 0.791, 8.053], [9.996, 8.496, 12.707], [1.856, 8.238, 7.233], [6.696, 1.151, 17.95], [0.388, 0.032, 9.195], [8.982, 2.022, 6.435], [10.392, 9.069, 8.685], [5.964, 4.89, 11.622], [5.486, 8.398, 9.789], [4.983, 2.498, 11.876], [2.26, 1.358, 6.95], [3.602, 4.779, 7.219], [3.718, 9.927, 8.443], [5.723, 1.11, 11.558], [2.317, 4.683, 5.027], [4.688, 0.16, 10.752], [7.115, 4.491, 15.275], [7.567, 8.204, 8.275], [1.594, 2.268, 5.801], [10.159, 4.002, 5.19], [4.715, 6.122, 5.298], [6.066, 3.047, 6.104], [10.204, 3.416, 12.499], [3.12, 8.403, 10.677], [0.318, 7.854, 7.709], [0.245, 6.421, 8.482], [1.181, 10.195, 10.569], [8.157, 9.908, 6.174], [6.687, 5.891, 14.557], [4.162, 3.597, 8.161], [7.076, 1.518, 10.702], [10.468, 7.784, 14.11], [7.372, 3.883, 5.58], [3.384, 2.216, 7.762], [7.768, 0.681, 8.316], [3.17, 9.232, 7.067], [5.41, 7.195, 6.308], [4.198, 3.942, 9.745], [7.161, 6.336, 9.891], [7.538, 7.156, 14.046], [5.585, 6.609, 7.823], [2.811, 0.039, 6.174], [7.31, 7.164, 12.411], [9.612, 7.793, 6.588], [8.996, 4.578, 7.464], [4.389, 8.449, 6.376], [5.712, 3.369, 7.676], [7.108, 8.668, 14.4], [5.047, 10.19, 23.485], [3.713, 1.16, 14.963], [6.52, 10.191, 22.1], [4.128, 9.997, 19.86], [3.755, 8.448, 23.857], [9.04, 6.69, 21.905], [7.428, 2.63, 18.24], [7.6, 3.284, 14.33], [9.685, 9.9, 16.624], [9.043, 3.19, 21.907], [10.398, 1.638, 19.615], [5.047, 3.191, 23.487], [7.632, 4.944, 22.391], [2.65, 8.483, 20.309], [1.421, 0.882, 18.522], [6.515, 6.692, 22.098], [0.948, 1.44, 23.908], [0.948, 8.442, 23.91], [9.322, 2.213, 14.186], [8.908, 8.083, 17.218], [6.327, 4.46, 18.508], [5.956, 1.194, 16.503], [2.355, 4.993, 20.221], [3.794, 10.192, 21.899], [6.195, 8.44, 23.913], [0.556, 5.865, 16.591], [10.299, 3.19, 23.488], [4.925, 8.218, 19.228], [2.381, 4.945, 22.386], [5.6, 8.82, 16.685], [3.133, 6.729, 17.801], [9.946, 4.403, 18.457], [2.385, 1.443, 22.384], [1.263, 6.694, 22.095], [1.806, 10.035, 12.928], [7.635, 1.441, 22.393], [7.969, 0.035, 17.97], [2.054, 2.916, 18.09], [9.035, -0.185, 19.867], [9.195, 6.06, 17.398], [6.519, 3.192, 22.1], [7.581, 4.52, 20.138], [2.384, 8.443, 22.383], [1.268, 10.193, 22.094], [0.946, 4.942, 23.91], [6.193, 4.942, 23.913], [7.877, 8.732, 20.181], [3.419, 3.367, 19.727], [10.297, 6.692, 23.487], [9.045, 10.185, 21.907], [4.741, 2.981, 18.323], [10.554, 9.83, 18.588], [1.922, 2.348, 11.637], [8.961, 3.121, 19.735], [3.792, 3.193, 21.903], [10.302, 10.189, 23.486], [9.006, 4.944, 23.861], [9.008, 1.443, 23.862], [2.013, 0.115, 14.82], [3.752, 4.947, 23.857], [5.684, 0.473, 19.057], [7.184, 6.231, 18.117], [7.633, 8.442, 22.39], [3.788, 6.701, 21.901], [1.267, 3.194, 22.095], [3.756, 1.444, 23.856], [5.044, 6.693, 23.486], [6.196, 1.441, 23.913], [3.512, 6.686, 19.741], [2.815, 1.343, 20.136], [9.006, 8.441, 23.863], [3.739, 8.453, 17.063], [8.846, 0.654, 15.336], [4.825, 5.072, 19.67], [6.198, 0.333, 12.93], [10.792, 8.978, 15.215], [1.79, 4.077, 13.129], [7.92, 1.407, 20.354], [9.407, 0.879, 12.627], [8.594, 5.123, 11.646], [5.465, 10.196, 14.94], [0.83, 0.994, 12.026], [1.048, 4.093, 16.727], [0.963, 1.697, 13.984], [2.488, 3.958, 15.51], [0.963, 0.631, 16.584], [1.452, 7.861, 11.749], [6.948, 8.327, 18.289], [3.372, 9.104, 15.263], [4.269, 2.767, 16.231], [0.8, 5.589, 11.679], [10.338, 3.236, 15.719], [9.107, 6.94, 14.551], [8.121, 9.639, 12.579]]}, "run_times": ["melt and quench of 2 cells with the learned potential PET-MAD, 64 runs (166 atoms): 3,004 to 6,030 s each on 4 vCPUs (AMD EPYC).", "r²SCAN relaxation, 127 runs (166 atoms): 113 to 1,209 s each on 16 vCPUs (AMD EPYC, Intel Xeon).", "HSE06 single point, 4 runs (166 atoms): 428 to 587 s each on 16 vCPUs (AMD EPYC)."]}